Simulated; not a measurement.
{"material": "Sb(0001) on TiO₂(110) (brookite structure)", "family": "metal films on oxides and halides", "design": {"metal": "Sb(0001)", "substrate": "brookite-TiO2(110)"}, "interface": "Sb(0001) on TiO₂(110) (brookite structure)", "metal_structure": "α-arsenic", "model": "A clean film on a clean face, at 0 K. It is strained to a common cell with at least six of its atoms to a layer, and never to a smaller one or a multiple of that, even where the two lattices match, so it usually meets the face at many different sites. The work of adhesion is the work to part them, or twice the metal's surface energy if that is less. The contact angle follows from it by the Young–Dupré equation.", "method": "r²SCAN+rVV10 with PAW at 450 eV, in the DFT code. The learned potential PET-MAD searched for the face's reconstruction and the film's placing, and DFT relaxed the lowest that it found, with the ceramic's lower half held and the film's outer layers rigid. There is no dipole correction. Each material's crystal and surface energy, and an insulator's band edges, were calculated once beforehand, and aren't among this design's timed runs.", "check_against_measurements": {"summary": "The work of adhesion was compared with published wetting, mostly read at second hand (Harding 1970, Ogino 1973, Li 1992, Gladkikh 2015, and others). Nearly all is of liquid drops, whose works were divided by 0.78, the median ratio of the liquids' measured tensions to the calculated surface energies. On 46 pairs, changes were 0.73 J/m² off, against 0.84 for predicting none, but changes of substrate alone were no better than predicting none, and Fe, Co and Ni on silica came out about 1 J/m² too low. So the least change is supported only for a change of metal. A single contact angle, fitted to all pairs, does better, at 0.60. Pairs that reacted in the laboratory were left out, though some are allowed here, such as Ti on MgO. The angle was not scored, and the height and the barrier are unchecked. Three pairs that were found later, on Y₂O₃ and BaTiO₃, were missed by 0.4 to 0.6 J/m², and leave those figures nearly as they are. Only 16 of the listed crystals were compared, so the rest are unchecked, as are films of Sb, Bi and compounds.", "properties": {"work of adhesion": {"bar": "missed, with an error in a change of 0.73 J/m² where at most 0.45 was allowed, and 73% of signs right where 80% were needed", "least_change_taken_as_resolved": "0.8 J/m²"}}, "failed": {"a work of adhesion's change between two substrates": "an error in a change of 0.68 J/m², against a bar of 0.45 and 0.60 for predicting no change"}}, "warnings": ["A barrier below about 1 eV may be no barrier at all, since r²SCAN's Fermi level stops near its own conduction edge, which lies up to 0.8 eV below HSE06's.", "There is no Hubbard U, and no spin unless the metal is a magnet, so electrons that pass to the oxide's cations are poorly described."], "work_of_adhesion_J_per_m2": 0.34, "work_to_part_J_per_m2": 0.34, "work_to_part_before_sides_relax_J_per_m2": 0.36, "work_to_part_by_PET_MAD_J_per_m2": 0.21, "given_back_as_sides_relax_J_per_m2": {"film": 0.01, "ceramic": 0.02}, "contact_angle_degrees": 83, "metal_surface_energy_J_per_m2": 0.3, "ceramic_surface_energy_mean_of_both_faces_J_per_m2": 1.28, "first_layer_above_highest_ceramic_atom_angstrom": 2.5, "first_layer_to_nearest_ceramic_atom": {"Sb–Ti": {"least_angstrom": 3.31, "mean_angstrom": 3.74, "film_atoms": 7, "film_atoms_near_the_least": 4, "near_means_within_angstrom": 0.35}, "Sb–O": {"least_angstrom": 3.07, "mean_angstrom": 3.27, "film_atoms": 7, "film_atoms_near_the_least": 5, "near_means_within_angstrom": 0.35}}, "in_the_top_angstrom_of_a_cell_of_the_bare_face": "7 O and 2 Ti", "area_angstrom2": 114.3, "film_principal_strains": [0.0592, -0.0492], "angle_as_laid_between_film_shortest_in_plane_bond_and_face_shortest_repeat_degrees": 21.1, "k_mesh": [3, 3, 1], "electron_barrier_with_HSE06_edges_eV": 0.56, "ceramic_HSE06_gap_on_its_mesh_eV": 3.87, "barrier_range_over_the_middle_atoms_eV": 1.27, "barrier_definition": "The bulk's HSE06 conduction edge, lined up on the electrostatic potential at the slab's middle atoms, less the slab's r²SCAN+rVV10 Fermi level. The range is the span of those atoms' line-ups. That span is between single sites of a thin, relaxed slab, and isn't the mean's error. In 173 test designs the innermost atoms alone moved the mean by at most about 0.25 eV.", "bulk_HSE06_and_r2SCAN_edges_seconds_on_16_CPUs": 169, "crystals": ["TiO₂ is indexed in Pbca, with a = 5.121 Å, b = 9.170 Å, c = 5.443 Å, as DFT relaxed it. It started from the Crystallography Open Database's entry 9009087, which PET-MAD relaxed first.", "Sb is indexed in R-3m, with a = 4.328 Å, c = 11.344 Å, as DFT relaxed it. It started from the Crystallography Open Database's entry 9009655, which PET-MAD relaxed first."], "structure_relaxed_by_PET_MAD": {"cell_angstrom": [[0.0, -10.887, 0.0], [10.503, -5.443, 0.0], [0.0, 0.0, 30.79]], "elements": ["Ti", "Ti", "O", "O", "O", "O", "O", "O", "Ti", "Ti", "O", "O", "O", "O", "Ti", "Ti", "O", "O", "O", "O", "O", "O", "Ti", "Ti", "Ti", "Ti", "O", "O", "O", "O", "O", "O", "Ti", "Ti", "O", "O", "O", "O", "Ti", "Ti", "O", "O", "O", "O", "O", "O", "Ti", "Ti", "Ti", "Ti", "O", "O", "O", "O", "O", "O", "Ti", "Ti", "O", "O", "O", "O", "Ti", "Ti", "O", "O", "O", "O", "O", "O", "Ti", "Ti", "Ti", "Ti", "O", "O", "O", "O", "O", "O", "Ti", "Ti", "O", "O", "O", "O", "Ti", "Ti", "O", "O", "O", "O", "O", "O", "Ti", "Ti", "Sb", "Sb", "Sb", "Sb", "Sb", "Sb", "Sb", "Sb", "Sb", "Sb", "Sb", "Sb", "Sb", "Sb", "Sb", "Sb", "Sb", "Sb", "Sb", "Sb", "Sb", "Sb", "Sb", "Sb", "Sb", "Sb", "Sb", "Sb", "Sb", "Sb", "Sb", "Sb", "Sb", "Sb", "Sb", "Sb", "Sb", "Sb", "Sb", "Sb", "Sb", "Sb"], "positions_angstrom": [[0.331, -2.508, 6.616], [0.331, -7.952, 6.616], [4.453, -8.912, 5.5], [4.453, -3.469, 5.5], [9.517, -7.165, 5.784], [9.517, -12.608, 5.784], [1.751, -6.573, 5.97], [1.751, -1.13, 5.97], [5.704, -10.09, 6.253], [5.704, -4.647, 6.253], [1.873, -9.022, 6.11], [1.873, -3.579, 6.11], [7.262, -5.685, 6.058], [7.262, -11.128, 6.058], [3.38, -7.703, 6.277], [3.38, -2.26, 6.277], [6.873, -8.641, 6.528], [6.873, -14.084, 6.528], [10.07, -9.893, 6.458], [10.07, -15.337, 6.458], [4.428, -6.177, 6.454], [4.428, -11.62, 6.454], [8.813, -5.804, 6.922], [8.813, -11.247, 6.922], [1.343, -10.578, 7.065], [1.343, -5.135, 7.065], [5.458, -9.988, 8.089], [5.458, -4.544, 8.089], [0.23, -6.454, 7.96], [0.23, -1.01, 7.96], [3.196, -7.663, 8.161], [3.196, -2.22, 8.161], [7.026, -8.562, 8.275], [7.026, -14.006, 8.275], [2.67, -10.378, 8.415], [2.67, -4.935, 8.415], [8.563, -7.458, 8.383], [8.563, -12.902, 8.383], [4.351, -5.982, 8.569], [4.351, -11.425, 8.569], [8.232, -10.222, 8.569], [8.232, -4.778, 8.569], [0.623, -8.88, 8.496], [0.623, -3.437, 8.496], [5.742, -7.26, 8.73], [5.742, -12.703, 8.73], [10.116, -7.649, 9.452], [10.116, -13.093, 9.452], [2.37, -8.681, 9.537], [2.37, -3.238, 9.537], [6.74, -9.067, 10.269], [6.738, -3.628, 10.263], [1.364, -7.458, 10.511], [1.363, -2.016, 10.516], [4.263, -6.116, 10.439], [4.258, -11.562, 10.437], [8.13, -10.336, 10.418], [8.127, -4.897, 10.415], [3.918, -8.878, 10.644], [3.926, -3.443, 10.624], [9.814, -5.961, 10.606], [9.817, -11.405, 10.601], [5.456, -7.764, 10.72], [5.451, -13.215, 10.7], [9.307, -8.682, 10.855], [9.296, -14.121, 10.845], [1.756, -9.895, 11.048], [1.764, -4.452, 11.044], [7.032, -6.331, 10.929], [7.033, -11.784, 10.912], [0.648, -5.77, 11.917], [0.635, -11.213, 11.928], [3.669, -10.538, 12.067], [3.676, -5.089, 12.064], [8.037, -10.152, 12.564], [8.042, -4.69, 12.578], [2.444, -6.442, 12.558], [2.431, -11.884, 12.555], [5.62, -7.685, 12.478], [5.625, -13.146, 12.461], [9.104, -8.659, 12.736], [9.104, -14.075, 12.715], [5.198, -10.665, 12.987], [5.197, -5.218, 12.99], [0.14, -7.318, 12.907], [0.13, -1.879, 12.927], [6.781, -6.241, 12.771], [6.77, -11.706, 12.746], [0.219, -9.769, 13.032], [0.242, -4.336, 13.033], [2.938, -9.188, 13.268], [2.962, -3.714, 13.246], [8.035, -7.432, 13.522], [8.051, -12.846, 13.539], [1.646, -8.405, 12.373], [1.636, -2.963, 12.372], [14.894, -25.18, 15.956], [13.373, -21.326, 16.003], [11.872, -17.4, 16.002], [10.337, -24.439, 16.117], [19.384, -25.951, 16.078], [17.818, -22.055, 16.119], [16.368, -29.074, 16.058], [15.358, -22.815, 17.563], [13.863, -18.915, 17.505], [12.444, -25.912, 17.51], [10.908, -22.014, 17.538], [19.912, -23.547, 17.525], [18.364, -30.546, 17.601], [16.877, -26.657, 17.531], [14.544, -27.322, 19.998], [13.044, -23.434, 19.998], [11.544, -19.546, 19.998], [10.043, -15.658, 19.998], [19.046, -28.1, 19.998], [17.545, -24.212, 19.998], [16.045, -20.323, 19.998], [15.045, -24.989, 21.508], [13.544, -21.101, 21.508], [12.044, -17.213, 21.508], [10.543, -24.212, 21.508], [19.546, -25.767, 21.508], [18.045, -21.879, 21.508], [16.545, -28.877, 21.508], [15.545, -22.656, 23.779], [14.044, -18.768, 23.779], [12.544, -25.767, 23.779], [11.044, -21.879, 23.779], [20.046, -23.434, 23.779], [18.546, -30.432, 23.779], [17.045, -26.544, 23.779], [14.544, -27.322, 25.29], [13.044, -23.434, 25.29], [11.544, -19.546, 25.29], [10.043, -15.658, 25.29], [19.046, -28.1, 25.29], [17.545, -24.212, 25.29], [16.045, -20.323, 25.29]]}, "structure_relaxed_by_DFT": {"cell_angstrom": [[0.0, -10.887, 0.0], [10.503, -5.443, 0.0], [0.0, 0.0, 30.79]], "elements": ["Ti", "Ti", "O", "O", "O", "O", "O", "O", "Ti", "Ti", "O", "O", "O", "O", "Ti", "Ti", "O", "O", "O", "O", "O", "O", "Ti", "Ti", "Ti", "Ti", "O", "O", "O", "O", "O", "O", "Ti", "Ti", "O", "O", "O", "O", "Ti", "Ti", "O", "O", "O", "O", "O", "O", "Ti", "Ti", "Ti", "Ti", "O", "O", "O", "O", "O", "O", "Ti", "Ti", "O", "O", "O", "O", "Ti", "Ti", "O", "O", "O", "O", "O", "O", "Ti", "Ti", "Ti", "Ti", "O", "O", "O", "O", "O", "O", "Ti", "Ti", "O", "O", "O", "O", "Ti", "Ti", "O", "O", "O", "O", "O", "O", "Ti", "Ti", "Sb", "Sb", "Sb", "Sb", "Sb", "Sb", "Sb", "Sb", "Sb", "Sb", "Sb", "Sb", "Sb", "Sb", "Sb", "Sb", "Sb", "Sb", "Sb", "Sb", "Sb", "Sb", "Sb", "Sb", "Sb", "Sb", "Sb", "Sb", "Sb", "Sb", "Sb", "Sb", "Sb", "Sb", "Sb", "Sb", "Sb", "Sb", "Sb", "Sb", "Sb", "Sb"], "positions_angstrom": [[0.331, -2.508, 6.616], [0.331, -7.952, 6.616], [4.453, -8.912, 5.5], [4.453, -3.469, 5.5], [9.517, -7.165, 5.784], [9.517, -12.608, 5.784], [1.751, -6.573, 5.97], [1.751, -1.13, 5.97], [5.704, -10.09, 6.253], [5.704, -4.647, 6.253], [1.873, -9.022, 6.11], [1.873, -3.579, 6.11], [7.262, -5.685, 6.058], [7.262, -11.128, 6.058], [3.38, -7.703, 6.277], [3.38, -2.26, 6.277], [6.873, -8.641, 6.528], [6.873, -14.084, 6.528], [10.07, -9.893, 6.458], [10.07, -15.337, 6.458], [4.428, -6.177, 6.454], [4.428, -11.62, 6.454], [8.813, -5.804, 6.922], [8.813, -11.247, 6.922], [1.343, -10.578, 7.065], [1.343, -5.135, 7.065], [5.458, -9.988, 8.089], [5.458, -4.544, 8.089], [0.23, -6.454, 7.96], [0.23, -1.01, 7.96], [3.196, -7.663, 8.161], [3.196, -2.22, 8.161], [7.026, -8.562, 8.275], [7.026, -14.006, 8.275], [2.67, -10.378, 8.415], [2.67, -4.935, 8.415], [8.563, -7.458, 8.383], [8.563, -12.902, 8.383], [4.351, -5.982, 8.569], [4.351, -11.425, 8.569], [8.232, -10.222, 8.569], [8.232, -4.778, 8.569], [0.623, -8.88, 8.496], [0.623, -3.437, 8.496], [5.742, -7.26, 8.73], [5.742, -12.703, 8.73], [10.116, -7.649, 9.452], [10.116, -13.093, 9.452], [2.37, -8.681, 9.537], [2.37, -3.238, 9.537], [6.754, -9.049, 10.273], [6.753, -3.613, 10.266], [1.368, -7.432, 10.486], [1.365, -1.993, 10.494], [4.271, -6.085, 10.426], [4.263, -11.532, 10.423], [8.142, -10.338, 10.432], [8.137, -4.902, 10.431], [3.926, -8.836, 10.631], [3.935, -3.408, 10.6], [9.812, -5.951, 10.573], [9.815, -11.396, 10.571], [5.486, -7.742, 10.744], [5.479, -13.198, 10.715], [9.325, -8.683, 10.85], [9.309, -14.11, 10.841], [1.767, -9.875, 11.016], [1.777, -4.431, 11.013], [7.015, -6.309, 10.934], [7.015, -11.77, 10.912], [0.664, -5.754, 11.891], [0.646, -11.201, 11.904], [3.678, -10.515, 12.047], [3.69, -5.064, 12.041], [8.05, -10.162, 12.527], [8.071, -4.692, 12.549], [2.444, -6.423, 12.529], [2.428, -11.864, 12.527], [5.618, -7.661, 12.501], [5.618, -13.133, 12.472], [9.119, -8.666, 12.774], [9.127, -14.068, 12.737], [5.211, -10.627, 12.954], [5.211, -5.173, 12.955], [0.139, -7.302, 12.858], [0.118, -1.867, 12.879], [6.786, -6.204, 12.804], [6.769, -11.68, 12.763], [0.261, -9.765, 13.004], [0.292, -4.333, 13.015], [2.962, -9.163, 13.222], [2.994, -3.675, 13.19], [8.045, -7.428, 13.473], [8.062, -12.836, 13.493], [1.666, -8.371, 12.35], [1.652, -2.93, 12.352], [14.87, -25.134, 15.926], [13.35, -21.321, 15.974], [11.859, -17.374, 15.958], [10.318, -24.433, 16.061], [19.366, -25.938, 15.983], [17.773, -22.017, 16.041], [16.316, -29.042, 15.986], [15.334, -22.791, 17.54], [13.834, -18.904, 17.471], [12.413, -25.892, 17.484], [10.866, -21.999, 17.48], [19.861, -23.52, 17.443], [18.31, -30.516, 17.527], [16.847, -26.636, 17.468], [14.538, -27.306, 19.869], [13.037, -23.417, 19.869], [11.537, -19.529, 19.869], [10.036, -15.641, 19.869], [19.039, -28.083, 19.869], [17.538, -24.195, 19.869], [16.038, -20.307, 19.869], [15.038, -24.973, 21.379], [13.537, -21.084, 21.379], [12.037, -17.196, 21.379], [10.536, -24.195, 21.379], [19.539, -25.75, 21.379], [18.038, -21.862, 21.379], [16.538, -28.861, 21.379], [15.538, -22.64, 23.65], [14.038, -18.752, 23.65], [12.537, -25.75, 23.65], [11.037, -21.862, 23.65], [20.039, -23.417, 23.65], [18.539, -30.416, 23.65], [17.038, -26.528, 23.65], [14.538, -27.306, 25.16], [13.037, -23.417, 25.16], [11.537, -19.529, 25.16], [10.036, -15.641, 25.16], [19.039, -28.083, 25.16], [17.538, -24.195, 25.16], [16.038, -20.307, 25.16]]}, "run_times": ["search of a film's placings with PET-MAD (138 atoms): 114 s on 16 vCPUs (AMD EPYC).", "r²SCAN+rVV10 relaxation of a slab, 5 runs (42 to 138 atoms): 33 to 431 s each on 16 vCPUs (AMD EPYC).", "r²SCAN+rVV10 levels of a slab (138 atoms): 99 s on 16 vCPUs (AMD EPYC)."]}